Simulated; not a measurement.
{"formula": "Li2ZrF6", "space_group": "C2/c", "property": "spin–orbit splittings at the band edges", "method": {"name": "r²SCAN with spin–orbit coupling", "program": "dft", "known_error": "In our tests on 11 semiconductors with no atom heavier than tellurium, r²SCAN's split-off energies were typically 5% under the measured ones (in Carrier and Wei, arXiv:cond-mat/0403409), while its gaps are usually too narrow, and its spin splittings have had only one test against measurement (Sakano et al., arXiv:1205.3005)."}, "notes": ["The bands, and so the gap, were made self-consistent with spin–orbit coupling, with no atom moved.", "The crystal has an inversion, which with time reversal keeps every level twofold, so no band's spins are split.", "The remaining notes are on the crystal's structure and ground state.", "The gap of a halide in r²SCAN is typically 25 to 35% too narrow, by our tests."], "structure": {"cell": {"a": 10.033, "b": 7.813, "c": 5.101, "beta": 113.93}, "sites": [["Li", "8f", 0.2145, 0.0815, 0.4064], ["Zr", "4e", 0, 0.6823, 0.25], ["F", "8f", 0.1222, 0.4507, 0.1482], ["F", "8f", 0.1276, 0.124, 0.0024], ["F", "8f", 0.1267, 0.2413, 0.5503]], "relaxed_in": "r²SCAN", "starting_structure": "a calculated one from the Materials Project"}, "values": {"r²SCAN_gap_without_the_coupling_eV": 6.38, "r²SCAN_gap_with_the_coupling_eV": 6.38, "valence_top_at": "Γ", "conduction_bottom_at": "Γ", "valence_spin_splitting_meV": 0, "valence_spin_splitting_coefficient_α_eV_Å": 0, "conduction_spin_splitting_meV": 0, "conduction_spin_splitting_coefficient_α_eV_Å": 0}, "ground_state": {"method": "r²SCAN", "program": "dft", "energy_above_hull_meV_per_atom": 37, "magnetic_order": "none"}, "notes_on_the_results": {"notes": ["Without the coupling, neither edge is a threefold level that lies clear of the other bands, so no split-off energy is given.", "The remaining notes are on the crystal's structure and ground state.", "The crystal lies 37 meV per atom above another structure of this formula, a measured one (COD 8100295) in space group P2_1/c."]}, "run_times": {"this_property": ["r²SCAN+SOC single point with band energies (18 atoms, 60 k-points, with a search for the band edges over many further k-points): 9 s on 16 vCPUs (AMD EPYC)."]}}